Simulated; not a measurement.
{"fragment": "C2H6", "formula": "C2H6", "face": "Ti₅Si₃(0001)", "about": "Part of a network of reactions for the thermal atomic layer deposition of Ti5Si3 on itself. The slab was cut from the crystal at rev-vdW-DF2's lattice (a = 7.444, c = 5.105 Å), and is 7.7 Å thick, with its lowest 53% of atoms held and Si and Ti outermost. In rev-vdW-DF2 it had the lowest surface energy of 13 endings of 3 low-index faces that aren't polar, each in its smallest cell, at chemical potentials midway between those of the film's equilibria with its two neighbouring solids. It's a magnet in rev-vdW-DF2, with up to 0.3 μB on an atom, and the learned potentials that proposed its structures take no spin. In rev-vdW-DF2's tests of this slab with Cl, CO and an adatom, a finer k-mesh than the energies' moved an energy of adsorption by up to 0.005 eV (0.2%), and more held layers by 0.08 eV (3.8%), where the percentages are of those energies' mean size. The moments lie in the slab's held underside, and the calculated crystal has none. They vary by a few μB a cell with the method and the k-mesh, at little cost in energy. r²SCAN+rVV10 would make the clean slab a stronger magnet, and 10 meV an atom lower than without spin, but that state isn't used.", "method": "Plane-wave PAW DFT. rev-vdW-DF2 made the structures and vibrations, from starts that learned potentials proposed, and r²SCAN+rVV10, optB88-vdW and RPBE are single points on those structures. optB88-vdW is close kin to rev-vdW-DF2, so their agreement shows little, and RPBE has no dispersion, so it binds large fragments too weakly. A star marks what is adsorbed. Each fragment is alone in its cell on a clean face, where a film that grows is crowded and rough. Energies are electronic, with no zero-point energy unless they say so. The slab is Ti54Si36, with its lowest 48 atoms held, in a cell of 1.44 nm² by 25 Å, with a dipole correction. Its k-mesh is 2×2 shifted for structures and 3×3 shifted for energies, which are extrapolated from a Gaussian smearing of 0.2 eV. Each energy had a search for lower electronic states. rev-vdW-DF2's also tested for a magnet, and the other methods have spin only where it found one. Free molecules and solids were relaxed in rev-vdW-DF2 too, in cells and meshes of their own, and each method has one cutoff for them and the slab. Atoms count as bonded within 1.22 times the sum of their covalent radii plus 0.1 Å, and hollows of different stacking aren't told apart. Wavenumbers are with the slab held still, so by the reduced mass the stretch of a bond to one of its atoms is too low, by up to about half where that atom is much the lighter.", "search": "The learned potential PET-MAD relaxed 40 starts, which were made by docking it at random sites. It then tried 16 changes to the lowest. Another learned potential relaxed 96 more starts. DFT relaxed 5 of the proposed structures.", "known_errors": ["Against 9 binding energies of H, O and small molecules on Ru, Rh and Ir, derived from measurements, the mean absolute error was 0.33 eV (29% of the mean size) in rev-vdW-DF2, 0.49 (43%) in r²SCAN+rVV10, 0.33 (29%) in optB88-vdW and 0.29 (25%) in RPBE. In rev-vdW-DF2, all of them were too strong. RPBE's error is mostly that of NH₃ and two alkanes, which it binds too weakly or not at all. In rev-vdW-DF2, 7 differences between them of over 0.2 eV (0.61 on average) were 25% off, and 100% had the right sign. So rev-vdW-DF2 missed our pass mark (0.2 eV and 25%, with differences under 50% off and 85% right in sign). Trends between faces are barely tested. No measured case had a halogen, a precursor or a large ligand, or was on Mo or a compound.", "A random 75 early fragments were searched again, about three times as hard and from another seed. In rev-vdW-DF2 that found a state over 0.1 eV lower (3% of a mean formation energy) in 6 of them, by at most 0.8 eV. The larger ones among them had had about 50 to 65 starts on PET-MAD, where later ones have 112."], "adsorption_energy_eV": {"reaction": "C2H6(g) → C2H6*", "rev-vdW-DF2": -0.38, "r²SCAN+rVV10": -0.42, "optB88-vdW": -0.4, "RPBE": 0.12, "range": "0.54 eV, 164% of their mean size (0.04 eV without RPBE)", "signs": "differ, but only by RPBE's"}, "formation_energy_eV": {"reaction": "2 CH4(g) → C2H6* + H2(g)", "rev-vdW-DF2": 0.34, "r²SCAN+rVV10": 0.38, "optB88-vdW": 0.32, "RPBE": 0.95, "range": "0.63 eV, 127% of their mean size (0.06 eV without RPBE)", "signs": "agree"}, "desorption": {"about": "Whole, by detailed balance with an ideal gas, assuming that every collision sticks with no barrier, on 15 sites a nm². It may react sooner. The adsorbate's atoms vibrate harmonically on a rigid slab, with imaginary modes and those under 50 cm⁻¹ raised to that, which understates the entropy of what is loosely bound.", "°C": [200, 300, 400], "rev-vdW-DF2_zero_point_change_on_adsorbing_eV": 0.02, "free_energy_of_adsorption_at_10_Pa_eV": {"rev-vdW-DF2": [0.68, 0.89, 1.1], "r²SCAN+rVV10": [0.64, 0.85, 1.05], "optB88-vdW": [0.66, 0.87, 1.08]}, "log10_rate_constant_per_s": {"rev-vdW-DF2": [11.4, 12.0, 12.3], "r²SCAN+rVV10": [11.0, 11.6, 12.0], "optB88-vdW": [11.2, 11.8, 12.2], "range": [0.4, 0.4, 0.3]}, "unbound_at_this_structure_or_too_weakly_bound_for_a_rate_in": ["RPBE"]}, "in_rev-vdW-DF2": {"bonded": "no bond to the slab", "bonds_to_the_slab_Å": "none, and the nearest contact is 2.26 Å", "own_bonds_Å": {"C1–H2": 1.1, "C1–H3": 1.12, "C1–H4": 1.11, "C1–C5": 1.52, "C5–H6": 1.1, "C5–H7": 1.1, "C5–H8": 1.1}, "bader_charge_e": -0.06, "bader_charges_e": {"C1": -0.04, "H2": 0.02, "H3": -0.06, "H4": -0.03, "C5": 0.03, "H6": 0.0, "H7": 0.0, "H8": -0.0}, "work_function_eV": {"clean": 4.54, "with_it": 4.24}, "moment_of_the_cell_μB": {"clean": 2.07, "with_it": 1.58}, "largest_move_of_a_slab_atom_Å": 0.14, "wavenumbers_cm-1": "56 61 108 113 152 186 352 781 829 987 1149 1187 1304 1366 1421 1443 1449 1489 2747 2837 2947 2994 3013 3016", "poses_and_their_eV_above_it_on_the_structures_mesh": [["no bond to the slab", 0.0], ["no bond to the slab", 0.03]], "structure_Å": "C1 0.00 0.00 2.65; H2 -0.71 0.50 3.32; H3 0.47 0.82 2.06; H4 -0.62 -0.67 2.01; C5 1.07 -0.79 3.39; H6 0.62 -1.58 4.01; H7 1.76 -1.27 2.69; H8 1.66 -0.13 4.05"}, "doubts": ["Some of these results are doubtful; see the notes after them."], "notes_on_the_results": {"doubts": ["It has no spin in r²SCAN+rVV10, which would make the slab a stronger magnet. Its energy includes rev-vdW-DF2's change with spin less the clean slab's, of -0.01 eV.", "It had the program's warning on its electronic state: unconfirmed state."]}, "run_times": ["a search for a fragment's poses with the learned potential PET-MAD (98 atoms): 375 s on 16 vCPUs (Intel Xeon).", "relaxations with a learned potential, and not DFT (98 atoms): 24 s on one shared H100.", "rev-vdW-DF2 relaxation of a slab, 6 runs (90 to 98 atoms): 360 to 1,489 s each on 16 vCPUs (AMD EPYC, Intel Xeon).", "rev-vdW-DF2 single point on a slab, with a search for lower electronic states, 5 runs (90 to 98 atoms): 38 to 9,352 s each on 16 vCPUs (AMD EPYC, Intel Xeon).", "r²SCAN+rVV10 single point on a slab, with a search for lower electronic states, 2 runs (90 to 98 atoms): 179 to 334 s each on 16 vCPUs (AMD EPYC, Intel Xeon).", "optB88-vdW single point on a slab, with a search for lower electronic states, 2 runs (90 to 98 atoms): 889 to 3,555 s each on 16 vCPUs (AMD EPYC, Intel Xeon).", "RPBE single point on a slab, with a search for lower electronic states, 2 runs (90 to 98 atoms): 1,175 to 1,762 s each on 16 vCPUs (AMD EPYC, Intel Xeon).", "rev-vdW-DF2 force constants of an adsorbate by finite differences in the DFT code, 2 runs (98 atoms): 1,731 to 2,752 s each on 16 vCPUs (Intel Xeon)."]}